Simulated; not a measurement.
{"formula": "CaCu2Si8O20", "space_group": "P-42_1c", "property": "relaxed structure and formation energy", "method": {"name": "r²SCAN", "program": "dft", "known_error": "On oxides and halides in our tests, it missed measured formation enthalpies by 0.07 eV per atom and volumes by 1% on average. Its competing phases and elements may have used any of our builds. Put on one zero, their energies agreed within 0.13 meV per atom in nine of ten, but about one magnetic run in fifty ended in another state."}, "notes": ["A learned potential took the relaxation's first steps, and DFT finished it. No distortion of lower symmetry was looked for, except any that an order of spins or orbitals brings, so the crystal may be unstable against one.", "The hull is built from a list of measured and predicted phases of these elements, in the same method. Most of those were relaxed by a learned potential and then loosely by DFT, which in a few left the potential's cell as it was.", "In our tests the cohesive energies of 22 transition metals missed by 0.4 eV per atom on average, and a compound carries its elements' errors in proportion.", "A label such as Si1 counts that element's sites, in the structure's order.", "The formation energy is relative to fcc Ca, fcc Cu, diamond Si and O₂ molecules.", "Our list of phases has no other structure of this formula, so none was compared.", "The relaxed crystal is itself among the listed phases, one from the Materials Project.", "In our tests on oxides and fluorides of Cu or Ag that is beyond divalent, the gap in r²SCAN was typically 45 to 65% narrower than HSE06's, which may itself be too wide."], "values": {"formation_energy_eV_per_atom": -2.607, "energy_above_hull_meV_per_atom": 71, "cohesive_energy_eV_per_atom": 5.96, "band_gap_eV": 1.78, "gap_is_direct": true, "least_direct_gap_eV": 1.78, "density_g_per_cm3": 2.99, "volume_Å3_per_atom": 12.75, "magnetic_order": "none", "dimensions_of_bonding": 3, "is_polar": false, "nearest_neighbours_Å": {"Si–O": 1.6, "Cu–O": 1.79, "Ca–O": 2.41}, "neighbours": {"Ca": "8 O (4 at 2.41 and 4 at 2.51 Å)", "Cu": "4 O (2 at 1.79 and 2 at 1.82 Å) [CuO₄ square]", "Si1 and Si2": "4 O at 1.60 to 1.65 Å [SiO₄ tetrahedron, angles 99 to 116°]", "O1 and O5": "2 Si at 1.60 to 1.62 Å (154 to 175° apart)", "O2": "2 Si at 1.64 and 1.65 Å (141° apart) and 1 Ca at 2.51 Å", "O3": "1 Si at 1.62 Å, 1 Cu at 1.82 Å (Si–O–Cu 127°) and 1 Ca at 2.41 Å", "O4": "1 Si at 1.60 Å and 1 Cu at 1.79 Å (Si–O–Cu 130°)"}, "shortest_distances_of_other_pairs_Å": {"Cu–Si": 3.07, "Si–Si": 3.1, "Ca–Si": 3.18, "Ca–Cu": 3.84}, "lowest_mixture_of_other_formulas": [{"formula": "SiO2", "space_group": "P3_221", "share_of_atoms": 0.774, "formation_energy_eV_per_atom": -3.021, "structure_is_from": "the Materials Project"}, {"formula": "CaCu2O4", "space_group": "I4_1/a", "share_of_atoms": 0.226, "formation_energy_eV_per_atom": -1.502, "structure_is_from": "the Materials Project"}], "energy_above_that_mixture_meV_per_atom": 71}, "structure": {"cell": {"a": 7.217, "c": 15.182}, "sites": [["Ca", "2a", 0, 0, 0], ["Cu", "4d", 0, 0.5, 0.0872], ["Si", "8e", 0.1846, 0.2572, 0.3534], ["Si", "8e", 0.1825, 0.7448, 0.8531], ["O", "8e", 0.0338, 0.7345, 0.3742], ["O", "8e", 0.0384, 0.2263, 0.8759], ["O", "8e", 0.1005, 0.2687, 0.0817], ["O", "8e", 0.098, 0.7283, 0.5866], ["O", "8e", 0.2119, 0.2247, 0.2487]], "relaxed_in": "r²SCAN", "before_relaxation": {"source": "a calculated one from the Materials Project", "space_group": "P-42_1c", "cell": {"a": 7.271, "c": 15.458}, "sites": [["Ca", "2a", 0, 0, 0], ["Cu", "4d", 0, 0.5, 0.0871], ["Si", "8e", 0.1791, 0.2494, 0.3535], ["Si", "8e", 0.1798, 0.7457, 0.8511], ["O", "8e", 0.0405, 0.7515, 0.372], ["O", "8e", 0.0416, 0.2406, 0.8753], ["O", "8e", 0.0964, 0.262, 0.0844], ["O", "8e", 0.0968, 0.7309, 0.5839], ["O", "8e", 0.2093, 0.2115, 0.2504]]}}, "notes_on_the_results": {"notes": ["Through its 8 O, Ca shares edges with 4 Si, and corners with 4 Cu and 4 Si. Through its 4 O, Cu shares corners with 2 Ca and 4 Si. Through its 4 O, Si1 shares corners with 1 Ca, 1 Cu and 3 Si (Si–O–Si 141 to 175°). Through its 4 O, Si2 shares an edge with 1 Ca, and corners with 1 Cu and 3 Si (Si–O–Si 141 to 175°).", "No moments survive from a start with parallel spins.", "The band gap is direct, at M. The valence bands are as high at Γ, to within 0.01 eV."]}, "run_times": {"relaxation_and_ground_state": ["The learned potential PET-MAD, first guess at the structure, which DFT may not use (62 atoms): 18 s on 4 vCPUs (AMD EPYC).", "r²SCAN single point, 2 runs (62 atoms): 36 s (16 k-points, spin-polarised) and 38 s (75 k-points) on 16 vCPUs.", "r²SCAN relaxation (62 atoms, 16 k-points, 5 steps): 33 s on 16 vCPUs (Intel Xeon).", "r²SCAN single point with band energies, 2 runs (62 atoms, 16 k-points): 15 s (bands at 16 k-points) and 16 s (bands at 14 k-points) on 16 vCPUs (AMD EPYC).", "Together these used 38 vCPU-minutes."]}}